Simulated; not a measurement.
{"formula": "ZnV2O6", "space_group": "C2/m", "property": "point defect", "of": {"defect": "interstitial H"}, "method": {"name": "r²SCAN supercell at one k-point, searched from several starting structures in PBEsol, corrected for its size, and set against HSE06's band edges", "program": "VASP 6.6.1, with our DFT code for the band edges and the permittivity, our DFT code for the search for higher spins, and pydefect 0.10.1 for the correction", "known_error": "This sort of defect wasn't checked systematically, but donors' levels deeper than 0.1 eV were 0.4 eV from measured ones on average, and anion vacancies' 0.6 eV; formation energies were 0.5 eV off for Schottky and Frenkel pairs, nearly all in halides, and a like calculation of neutral oxygen vacancies was 0.8 eV off."}, "notes": ["Charges from +1 to −1 were calculated, in a supercell of 72 atoms whose images lie 9.6 Å apart. There, at one mean-value k-point, away from Γ, VASP relaxed eleven defect structures with PBEsol, and then, with r²SCAN, the best at each charge that the defect held. A relaxation stops, often at its first step in the second functional, once it is predicted to gain under 4 meV more in the first or 8 meV in the second, and that gain is counted. One that runs out of steps may have up to 50 meV left. The size correction (after Kumagai and Oba) uses a static permittivity of 10 to 27 by axis.", "Only its likeliest places were calculated, so a lower one may have been missed. Only the nearest neighbours are listed, so longer bonds may be left out. In such a compound of V, HSE06's gap may be too wide as well as too narrow, and the levels' depths err with it. The edges' error also passes into the formation energies of charged states, and of those with a shallow or localised carrier.", "The remaining notes are on the crystal's structure and ground state.", "A measured crystal that otherwise matches it is reported with a distortion to a lower symmetry, which the calculated one lacks.", "In our tests on thirteen oxides of pentavalent V, the gap in r²SCAN was from 13% narrower than the measured one to 30% wider, and more often wider."], "values": {"host_band_gap_eV": 3.82, "stable_charges": null, "transition_levels": [{"charges": "+1/0", "above_valence_band_eV": 2.44, "below_conduction_band_eV": 1.37}], "formation_energy_with_fermi_level_at_valence_band_top_eV": {"+1": -2.05, "0": 0.4}, "formation_energy_with_fermi_level_in_mid_gap_eV": -0.14, "growth_for_these_energies": {"favours_the_defect": "most", "chemical_potentials_from_elements_at_0_K_eV": {"H": -0.86}, "in_equilibrium_with": ["the phases into which the crystal would decompose, in its place", "solid Zn₂V₂O₇ from the Materials Project", "solid H₂O from the Materials Project", "solid V₆O₁₃ from the Materials Project"]}, "unpaired_electrons": {"+1": 0, "0": 1}, "capture_of_a_carrier": {"charge_before": 0, "captures": "hole", "zero_phonon_line_eV": 2.44, "relaxation_energy_eV": 0.66, "mean_phonon_energy_meV": null, "huang_rhys_factor": null, "classical_barrier_to_nonradiative_capture_eV": null, "emission_peak_if_radiative_eV": 1.78, "emission_width_at_300_K_eV": 0.58}}, "structure": {"cell": {"a": 9.265, "b": 3.477, "c": 6.633, "beta": 110.34}, "sites": [["Zn", "2a", 0, 0, 0], ["V", "4i", 0.1958, 0, 0.6607], ["O", "4i", 0.0379, 0, 0.7276], ["O", "4i", 0.3059, 0, 0.4325], ["O", "4i", 0.3458, 0, 0.8888]], "relaxed_in": "r²SCAN", "starting_structure": "a measured one from the Crystallography Open Database"}, "ground_state": {"method": "r²SCAN", "program": "our DFT code", "energy_above_hull_meV_per_atom": 4, "magnetic_order": "none"}, "notes_on_the_results": {"notes": ["Aligned by the mean electrostatic potential, HSE06's valence-band top lies 0.71 eV below r²SCAN's, and its conduction-band bottom 0.53 eV above r²SCAN's, whose gap is 2.58 eV with the supercell's settings. Unless it is said below, a deep level stays put while those edges move, so its depth changes by that edge's shift.", "At a charge of +1, it has 1 O at 1.00 Å. At a charge of 0, with one unpaired electron and 76% of the atoms' spin on one V, it has 1 O at 0.99 Å.", "These energies put the crystal 5 meV per atom above its competing phases of other formulas, which is within the functional's error, so it is taken as level with them, which narrows the chemical potentials' range or fixes them. From H₂ gas at 1000 K and 1 bar, whatever else that would form, H⁺ costs −2.20 eV with the Fermi level at the valence-band top.", "Where a closed shell's last filled and first empty orbitals lay close in energy and were at least partly localised, our DFT code relaxed it in r²SCAN both without spin and as a triplet. For the charge of −1, where they lay 0.06 eV apart, the triplet puts an electron into the conduction band, and so isn't counted as a state of the defect; its total energy is 0.62 eV lower than the closed shell's. With the true, wider gap the defect might hold such a triplet, so the spin at −1 is unsure in r²SCAN. No state with opposed spins and no net moment was sought.", "For the charge of −1 the higher spin is passed over only for how its spread carriers are counted. With the true, wider gap the defect might hold them otherwise than in r²SCAN, and that spin might then be the lower. So the energy at a charge of −1 turns on that, and isn't settled. That leaves the list of stable charges unsettled.", "At a charge of 0 the defect can capture a hole from the valence-band top, which frees 2.44 eV. The atoms then move, and give 0.66 eV to phonons, so the emission peaks at 1.78 eV. Of that relaxation, 0.24 eV is the correction for the cell's size, mostly for the ions' polarisation beyond it. The motion and its forces are only those within the cell. By the forces that set off that motion, the phonons' mean energy is 85 meV, and so the Huang–Rhys factor is 7.8. That makes the band 0.56 eV wide at half its height in the cold, and 0.58 eV at 300 K. The two states' parabolas cross 1.2 eV up, which is the classical barrier to capture without light. Any error in HSE06's gap passes into these energies. The atoms' path between the two charges isn't known, so the phonons' energy, the Huang–Rhys factor and the barrier can't be trusted. In our tests in GaN, this method's emission peaks were 0.15 to 0.9 eV too low.", "This method gives each carrier all of its band edge's move from r²SCAN to HSE06, or none of it, though a carrier may really take a part. Carriers in a wide orbital are given all of it, which raises the calculated state by 1.1 eV at a charge of −1, and may be too much. So the energy at a charge of −1 turns on that, and isn't settled.", "These numbers aren't settled, and are only for information. The charges that came out stable are +1 and 0. With the Fermi level at the valence-band top, the formation energy came out at 5.19 eV at a charge of −1.", "H₂ and O₂ are taken as no richer than at 1000 K and 1 bar, and all else is at 0 K. Steam and hydrogen's other gaseous compounds are counted only as solids at 0 K, so in a crystal that hydrogen reduces easily the true formation energy is higher. With the Fermi level less than 2.05 eV above the valence-band top its energy is below zero, so it would form until it had pushed the Fermi level back.", "The remaining notes are on the crystal's structure and ground state.", "The crystal's relaxation began in space group C2 with 9 atoms in the primitive cell, and ended within 0.03 Å of the higher symmetry of space group C2/m."]}, "run_times": {"this_property": ["Our DFT code, r²SCAN single point (9 atoms, 108 k-points): 6 s on 4 vCPUs (AMD EPYC).", "Our DFT code, HSE06 single point with band energies (9 atoms, 108 k-points, bands at 5 k-points): 45 s on 16 vCPUs (AMD EPYC).", "Our DFT code, r²SCAN single point with band energies (9 atoms, 240 k-points, bands at 4 k-points): 20 s on 4 vCPUs (Intel Xeon).", "Our DFT code, r²SCAN DFPT Γ-point phonons, permittivity and Born charges with their ground state (9 atoms, 144 k-points, further k-points of its own for the field's response): 17 s on 16 vCPUs (AMD EPYC).", "pydefect, finite-size charge corrections, 14 runs: 2 to 3 s each on 4 vCPUs, summing to 33 s.", "Our DFT code, r²SCAN relaxation of a supercell's atoms, to compare its spins, 2 runs (73 atoms, 1 k-point): 1.7 min (4 steps) and 5.8 min (spin-polarised, 8 steps) on 4 vCPUs (Intel Xeon).", "Its runs, timed or not, include those on the perfect crystal, and any on an element, but not those behind its hull of competing phases."]}}